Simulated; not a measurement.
{"formula": "Sr2CaPd6PtB2", "space_group": "R-3m", "property": "relaxed structure and formation energy", "method": {"name": "r²SCAN", "program": "dft", "known_error": "On alloys and other crystals with few anions or none in our tests, it missed measured formation enthalpies by 0.05 eV per atom and volumes by 1.5% on average. Its competing phases and elements may have used any of our builds. Put on one zero, their energies agreed within 0.13 meV per atom in nine of ten, but about one magnetic run in fifty ended in another state."}, "notes": ["A learned potential took the relaxation's first steps, and DFT finished it. No distortion of lower symmetry was looked for, except any that an order of spins or orbitals brings, so the crystal may be unstable against one.", "The values with spin–orbit coupling rest on a further run, with no atom moved. All the others leave it out.", "The hull is built from a list of measured and predicted phases of these elements, in the same method. Most of those were relaxed by a learned potential and then loosely by DFT, which in a few left the potential's cell as it was.", "In our tests the cohesive energies of 22 transition metals missed by 0.4 eV per atom on average, and a compound carries its elements' errors in proportion.", "The states at the Fermi level are averaged over about 0.1 eV.", "Our list of phases has no other structure of this formula, so none was compared."], "values": {"formation_energy_eV_per_atom": -0.667, "energy_above_hull_meV_per_atom": 19, "cohesive_energy_eV_per_atom": 4.69, "band_gap_eV": 0.0, "states_at_fermi_level_per_eV_per_atom": 0.17, "unenhanced_sommerfeld_coefficient_mJ_per_K2_per_mol_of_atoms": 0.39, "density_g_per_cm3": 8.62, "volume_Å3_per_atom": 17.18, "magnetic_order": "none", "formation_energy_with_spin_orbit_eV_per_atom": -0.657, "band_gap_with_spin_orbit_eV": 0.0, "states_at_fermi_level_with_spin_orbit_per_eV_per_atom": 0.16, "dimensions_of_bonding": 3, "is_polar": false, "nearest_neighbours_Å": {"Pd–B": 2.14, "Pd–Pt": 2.89, "Ca–Pd": 3.13, "Sr–Pt": 3.25}, "neighbours": {"Sr": "3 Pt at 3.25 Å, 1 Ca at 3.33 Å, 9 Pd (6 at 3.35 and 3 at 3.36 Å) and 3 Sr at 3.38 Å", "Ca": "12 Pd at 3.13 Å, 6 B at 3.20 Å and 2 Sr at 3.33 Å", "Pd": "2 B at 2.14 and 2.19 Å (96° apart), 5 Pd (2 at 2.74, 2 at 2.81 and 1 at 2.90 Å), 1 Pt at 2.89 Å, 2 Ca at 3.13 Å and 3 Sr (2 at 3.35 and 1 at 3.36 Å)", "Pt": "6 Pd at 2.89 Å and 6 Sr at 3.25 Å [icosahedron]", "B": "6 Pd (3 at 2.14 and 3 at 2.19 Å) and 3 Ca at 3.20 Å"}, "lowest_mixture_of_other_formulas": [{"formula": "Ca2Pd6B", "space_group": "Fm-3m", "share_of_atoms": 0.375, "formation_energy_eV_per_atom": -0.699, "structure_is_from": "Alexandria"}, {"formula": "SrPdPt", "space_group": "Imma", "share_of_atoms": 0.25, "formation_energy_eV_per_atom": -0.813, "structure_is_from": "OQMD"}, {"formula": "SrPd2", "space_group": "Fd-3m", "share_of_atoms": 0.143, "formation_energy_eV_per_atom": -0.661, "structure_is_from": "the Materials Project"}, {"formula": "SrB6", "space_group": "Pm-3m", "share_of_atoms": 0.125, "formation_energy_eV_per_atom": -0.527, "structure_is_from": "the Materials Project"}, {"formula": "SrPd4B", "space_group": "Pnma", "share_of_atoms": 0.107, "formation_energy_eV_per_atom": -0.554, "structure_is_from": "the Materials Project"}], "energy_above_that_mixture_meV_per_atom": 19}, "structure": {"cell": {"a": 5.548, "c": 23.204}, "sites": [["Sr", "6c", 0, 0, 0.1437], ["Ca", "3a", 0, 0, 0], ["Pd", "18h", 0.1647, 0.8353, 0.3959], ["Pt", "3b", 0, 0, 0.5], ["B", "6c", 0, 0, 0.3309]], "relaxed_in": "r²SCAN", "before_relaxation": {"source": "a calculated one from the Open Quantum Materials Database", "space_group": "R-3m", "cell": {"a": 5.594, "c": 23.365}, "sites": [["Sr", "6c", 0, 0, 0.1438], ["Ca", "3a", 0, 0, 0], ["Pd", "18h", 0.1649, 0.8351, 0.3959], ["Pt", "3b", 0, 0, 0.5], ["B", "6c", 0, 0, 0.3311]]}}, "notes_on_the_results": {"notes": ["The formation energy is relative to fcc Sr (ferromagnetic in r²SCAN, unlike the real metal; the moments lower that metal by about 8 meV per Sr atom), fcc Ca, fcc Pd (ferromagnetic in r²SCAN, unlike the real metal; the moments lower that metal by about 10 meV per Pd atom), fcc Pt and α-rhombohedral B.", "No lower state came from starting with parallel spins."]}, "run_times": {"relaxation_and_ground_state": ["The learned potential PET-MAD, first guess at the structure, which DFT may not use (12 atoms): 14 s on 4 vCPUs (Intel Xeon).", "r²SCAN single point, 5 runs (12 atoms): from 11 s (196 k-points, light settings) to 25 s (500 k-points) on 4 vCPUs, summing to 82 s.", "r²SCAN relaxation (12 atoms, 196 k-points, 5 steps): 10 s on 16 vCPUs (AMD EPYC).", "r²SCAN single point with band energies (12 atoms, 196 k-points, bands at 150 k-points): 10 s on 16 vCPUs (AMD EPYC).", "r²SCAN single point with density of states (12 atoms, 108 k-points, 864-point k-mesh for the density of states): 10 s on 16 vCPUs (AMD EPYC).", "r²SCAN+SOC single point with density of states (12 atoms, 108 k-points, 864-point k-mesh for the density of states): 27 s on 16 vCPUs (AMD EPYC).", "Together these used 22 vCPU-minutes."]}}